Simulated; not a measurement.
{"fragment": "SiBr2Cl", "formula": "SiBr2Cl", "face": "C49-TiSi₂(021)", "about": "Part of a network of reactions for the thermal atomic layer deposition of TiSi2 on itself. The slab was cut from the crystal at rev-vdW-DF2's lattice (a = 3.537, b = 13.585, c = 3.572 Å), and is 8.6 Å thick, with its lowest 56% of atoms held and Si outermost. In rev-vdW-DF2 it had the lowest surface energy, by only 0.1%, of 34 endings of 9 low-index faces that aren't polar, each in its smallest cell, at chemical potentials midway between those of the film's equilibria with its two neighbouring solids. In rev-vdW-DF2's tests of this slab with Cl, CO and an adatom, a finer k-mesh than the energies' moved an energy of adsorption by up to 0.010 eV (0.7%), a wider cell (where the site was the same) by 0.01 eV (0.8%), and more held layers by 0.04 eV (3.3%), where the percentages are of those energies' mean size. By rev-vdW-DF2's static energies this ending would take up more Si even at the film's Si-poor limit, so a lone fragment here binds to a face that would probably be partly covered. The solid TiSi2 of a cycle's reactions is the usual form, against which this one's static energy is -0.015 eV an atom in rev-vdW-DF2. The film is taken to be this form of the crystal, though it may grow in another, or be amorphous.", "method": "Plane-wave PAW DFT. rev-vdW-DF2 made the structures and vibrations, from starts that learned potentials proposed, and r²SCAN+rVV10, optB88-vdW and RPBE are single points on those structures. optB88-vdW is close kin to rev-vdW-DF2, so their agreement shows little, and RPBE has no dispersion, so it binds large fragments too weakly. A star marks what is adsorbed. Each fragment is alone in its cell on a clean face, where a film that grows is crowded and rough. Energies are electronic, with no zero-point energy unless they say so. The slab is Ti30Si60, with its lowest 50 atoms held, in a cell of 1.36 nm² by 25 Å, with a dipole correction. Its k-mesh is 2×2 shifted for structures and 3×3 for energies, which are extrapolated from a Gaussian smearing of 0.2 eV. Each energy had a search for lower electronic states. rev-vdW-DF2's also tested for a magnet, and the other methods have spin only where it found one. Free molecules and solids were relaxed in rev-vdW-DF2 too, in cells and meshes of their own, and each method has one cutoff for them and the slab. Atoms count as bonded within 1.22 times the sum of their covalent radii plus 0.1 Å, and hollows of different stacking aren't told apart. Wavenumbers are with the slab held still, so by the reduced mass the stretch of a bond to one of its atoms is too low, by up to about half where that atom is much the lighter.", "search": "The learned potential PET-MAD relaxed 112 starts, which were made by docking it at random sites. It then tried 64 changes to the lowest. Another learned potential relaxed 144 more starts. DFT relaxed 5 of the proposed structures.", "known_errors": ["Against 9 binding energies of H, O and small molecules on Ru, Rh and Ir, derived from measurements, the mean absolute error was 0.33 eV (29% of the mean size) in rev-vdW-DF2, 0.49 (43%) in r²SCAN+rVV10, 0.33 (29%) in optB88-vdW and 0.29 (25%) in RPBE. In rev-vdW-DF2, all of them were too strong. RPBE's error is mostly that of NH₃ and two alkanes, which it binds too weakly or not at all. In rev-vdW-DF2, 7 differences between them of over 0.2 eV (0.61 on average) were 25% off, and 100% had the right sign. So rev-vdW-DF2 missed our pass mark (0.2 eV and 25%, with differences under 50% off and 85% right in sign). Trends between faces are barely tested. No measured case had a halogen, a precursor or a large ligand, or was on Mo or a compound.", "A random 75 early fragments were searched again, about three times as hard and from another seed. In rev-vdW-DF2 that found a state over 0.1 eV lower (3% of a mean formation energy) in 6 of them, by at most 0.8 eV. The larger ones among them had had about 50 to 65 starts on PET-MAD, where later ones have 112."], "first_starts_that_became_something_else_on_PET-MAD": {"SiBrCl* + Br*": 28, "SiBr2* + Cl*": 13, "SiCl* + 2 Br*": 3, "SiBr* + Br* + Cl*": 3}, "formation_energy_eV": {"reaction": "HCl(g) + SiH4(g) + 2 HBr(g) → SiBr2Cl* + 3.5 H2(g)", "rev-vdW-DF2": -3.23, "r²SCAN+rVV10": -3.38, "optB88-vdW": -3.36, "RPBE": -2.09, "range": "1.29 eV, 43% of their mean size (0.15 eV without RPBE)", "signs": "agree"}, "in_rev-vdW-DF2": {"bonded": "Si to 1 Si", "bonds_to_the_slab_Å": {"Si2–Si(s)": [2.35]}, "own_bonds_Å": {"Cl1–Si2": 2.08, "Si2–Br3": 2.24, "Si2–Br4": 2.24}, "bader_charge_e": -0.3, "bader_charges_e": {"Cl1": -0.74, "Si2": 1.71, "Br3": -0.63, "Br4": -0.63}, "work_function_eV": {"clean": 4.95, "with_it": 5.01}, "largest_move_of_a_slab_atom_Å": 0.21, "wavenumbers_cm-1": "15 25 30 60 63 85 122 132 215 409 422 496", "poses_and_their_eV_above_it_on_the_structures_mesh": [["Si to 1 Si", 0.0], ["Si to 1 Si and 1 Ti; Br to 1 Si (×2)", 0.2]], "structure_Å": "Cl1 0.00 0.00 2.44; Si2 -1.32 -1.52 1.91; Br3 -3.28 -1.05 2.89; Br4 -0.58 -3.39 2.89; Si(s) -1.54 -1.77 -0.41"}, "doubts": ["Some of these results are doubtful; see the notes after them."], "notes_on_the_results": {"doubts": ["In DFT 1 of its 5 starts didn't stay whole, and the lowest of those became SiBrCl* + Br*, so this minimum may be a high and short-lived one, whose energy is no guide to how strongly the face binds it."]}, "run_times": ["a search for a fragment's poses with the learned potential PET-MAD (94 atoms): 434 s on 16 vCPUs (AMD EPYC).", "relaxations with a learned potential, and not DFT (94 atoms): 16 s on one shared H100.", "rev-vdW-DF2 relaxation of a slab, 6 runs (90 to 94 atoms): 52 to 343 s each on 16 vCPUs (AMD EPYC, Intel Xeon).", "rev-vdW-DF2 single point on a slab, with a search for lower electronic states, 3 runs (90 to 94 atoms): 31 to 283 s each on 16 vCPUs (AMD EPYC, Intel Xeon).", "r²SCAN+rVV10 single point on a slab, with a search for lower electronic states, 2 runs (90 to 94 atoms): 119 to 202 s each on 16 vCPUs (AMD EPYC, Intel Xeon).", "optB88-vdW single point on a slab, with a search for lower electronic states, 2 runs (90 to 94 atoms): 33 to 68 s each on 16 vCPUs (AMD EPYC, Intel Xeon).", "RPBE single point on a slab, with a search for lower electronic states, 2 runs (90 to 94 atoms): 41 to 44 s each on 16 vCPUs (AMD EPYC).", "rev-vdW-DF2 force constants of an adsorbate by finite differences in the DFT code (94 atoms): 316 s on 16 vCPUs (AMD EPYC)."]}